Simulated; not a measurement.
{"property": "capture of carriers at a defect's level", "host": "β-Ga₂O₃", "formula": "Ga2O3", "space_group": "C2/m", "defect": "Tc on a site of Ga", "symbol": "Tc_Ga", "level": "(+1/0)", "lies_on": "site 2 of Ga's 2 kinds (6 O at a mean 2.00 Å in the crystal)", "series": ["Capture at the levels of Tc_Ga in β-Ga₂O₃", "Capture at the (+1/0) level of Tc_Ga in β-Ga₂O₃, alone and with a neighbouring defect", "Capture at the (+1/0) level of defects on a site of Ga in β-Ga₂O₃", "Capture at the (+1/0) level of Tc on a cation's site, in several hosts"], "method": "Every value is calculated by DFT, and not measured, in our plane-wave PAW DFT code. Each is under its method's name: the screened hybrid HSE06; DD-r²SCAN, which is r²SCAN with a share of 1/ε∞ = 0.265 of unscreened exact exchange; the middle-range hybrid HISS; or plain r²SCAN, whose gap is too narrow. The cell has 170 sites, on r²SCAN's lattice, with one mean-value k-point and smooth cutoffs centred on 510 eV (HSE06 and HISS) and 540 eV (DD-r²SCAN and r²SCAN). Each charge's start came from a search of many sites, shapes and spins in r²SCAN and HSE06. HSE06 relaxed those starts. To find two states that a downhill path joins, one charge's structure is then given the other charge and relaxed. Each method relaxed both states at those spins, and followed each along the line through the minima, with closed shells kept unpolarised. Lower electronic states were searched for at both minima's structures, and not at the other points. The points take a looser SCF tolerance than the default, which moved a test's energy by under 0.2 meV. Where the carrier leaves its orbital on the defect, the difference of the two curves is extended as a straight line. Levels have Kumagai and Oba's correction (Phys. Rev. B 89, 195205), and count from that method's own band edges. The ions beyond the cell are added, as a second vibration that a point charge displaces, to the relaxation energies, Huang–Rhys factors, light, barriers and cross-sections. Cross-sections follow Alkauskas, Yan and Van de Walle (Phys. Rev. B 90, 075202), on each method's anharmonic curves. All take HSE06's electron–phonon coupling with the bands within 26 meV of the edge, uncorrected for the cell's charge, and a point charge's Sommerfeld factor at HSE06's harmonic mean mass. That analysis is by our own code. There is no spin–orbit coupling, dispersion term, vibrational entropy or narrowing of the gap by vibrations.", "lab_check": {"result": "This kind missed most of the marks that were set before it was compared with measurements. Only its levels passed. The figures are HSE06's, mostly for Si, Ge and GaN, and no gate oxide or silicon nitride was checked.", "levels": "Passed in HSE06 and DD-r²SCAN, and missed in the other two. 55 of 57 were found, and missed by 0.13 eV on average (10% of the gap), and by up to 0.67. DD-r²SCAN's missed by 0.13, HISS's by 0.18 and r²SCAN's by 0.28. Differences within a host missed by 0.14 eV, which is 90% of their mean size, though those over 0.2 eV had the right sign in 93% of pairs. The only three in oxides (Ga₂O₃ and ZnO) were all about 0.4 eV too shallow (34 to 71% of their depth). HSE06's gaps of GaN and AlN are 8% too narrow, and the other hybrids' 5 to 16% too wide. Oxides' gaps may be further off.", "relaxation_energies": "Missed. 20 were too large by 0.17 eV on average (53% of the measured mean), as an offset and not a factor, and the other hybrids' were larger still. In GaN about 0.07 eV of that comes from how the measured ones are defined. Changes within a host were good to 28%, and those over 0.1 eV had the right sign in 96% of pairs. Ten phonon energies were 37% too low, largely as they leave out the ions beyond the cell.", "light": "Missed. All 16 energies were too low, by 0.45 eV on average (17%; DD-r²SCAN's missed by 12% and HISS's by 11%) and by up to 1.3 in ZnO, though changes over 0.2 eV within a host all had the right sign. Ten widths in GaN were within 11% on average, but their order was unreliable.", "cross_sections": "Missed badly. 30 of 44 got a value. The 16 that release under three times their relaxation energy were off by a median factor of 10, and by up to 10⁵. The other 14 were off by a median factor of about 6,000, and by up to 10¹⁰ or more, nearly all too low, as were all 7 at attractive centres.", "barriers": "Missed. The cross-sections' own had a value for only 11, which missed by 0.02 eV on average, or as much as their size. Of the 16 classical barriers on the curves, 8 were under 0.1 eV, and the rest were 0.12 to 2.3 eV. So a high barrier or a small cross-section here doesn't show that the real capture is slow."}, "known_error": "A random sample, of 69 levels of 25 defects, was repeated in HSE06 in a cell about twice as large, at one k-point. In gaps over 2 eV the levels moved by 0.3% of the gap on average, the relaxation energies by 1.5% of their mean and the barriers by 5% of theirs. In narrower gaps those were 1.3%, 7% and 27%, the last mostly in a few cases. Cross-sections typically moved under twofold, but at worst by over 10⁵ (in Ge). By the later, fuller set of those repeats, about one in nine distances between the minima, and one in seven Huang–Rhys factors, moved by 10% or more. Searching 26 crossings in all coordinates changed their barriers by about 20% of their mean, and lowered 5 by over 0.1 eV. In a small cell, VASP's HSE06 repeated 172 sums of the two relaxation energies to 0.3% of their mean in the wider gaps, and to 0.5% in the narrower. In one more it ended in another electronic state, and was 55% higher. A barrier that rests on an extended curve is rough. Searching 47 defects again, with three times the random moves, found a state that was over 0.1 eV lower at 5 of their 154 stable charges (3%), all in oxides.", "definitions": "Q is the mass-weighted distance along the straight line from the higher charge's minimum (x = 0) to the lower's (x = 1). A charge's relaxation energy is its energy at the other's structure above its own minimum. Its phonon energy is from the cell's curvature along Q about that minimum, and its Huang–Rhys factor counts the phonons in its relaxation. A barrier on the curves is the least classical energy at which the two states meet, with the carrier at its band's edge. Tunnelling or a crossing off the line can make a real activation energy far lower, and a repulsive centre's field adds to it. Marcus's is (released − λ)²/4λ, for the mean relaxation energy λ, where the two are within twofold. A capture is inverted if it releases more than the final charge's relaxation energy. Light's energies are vertical ones, between the level and that band's edge. They're given where they lie in the gap and both charges keep the carrier on the defect, and don't show that it glows. A width is at half height, for a Gaussian. It takes one vibration along the line for all those in the cell, and so is narrower than they would give wherever soft and stiff ones both take part. A cross-section is for direct capture by many phonons alone, into one final structure, and is the coefficient over √(3kT/m), with the density-of-states mass. It leaves out capture through excited or hydrogen-like states, other vibrations, Auger capture and light, so a real one can be far larger. The carrier is taken to be in its band, though many oxides trap holes by themselves. A host's atom between the sites, with an empty site beside it, has sometimes just swung aside by about 1 Å, with its bonds whole. A small v is a vacancy.", "notes_with_values_in_HSE06_unless_they_name_another_method": ["In this host HSE06 traps a hole with no defect, about 0.24 eV from its band's edge. So a defect binds one only by as much as its level is deeper than that."], "band_gap_eV": {"HSE06": 4.21, "DD-r²SCAN": 5.54, "HISS": 5.39, "r²SCAN": 3.02}, "level_above_valence_band_eV": {"HSE06": 3.55, "DD-r²SCAN": 4.28, "HISS": 4.03, "r²SCAN": 2.88}, "distance_between_the_minima_u½Å": {"HSE06": 1.33, "DD-r²SCAN": 1.34, "HISS": 1.35, "r²SCAN": 1.34}, "longest_move_of_an_atom_Å": {"HSE06": 0.1, "DD-r²SCAN": 0.1, "HISS": 0.1, "r²SCAN": 0.1}, "part_of_each_relaxation_energy_from_ions_beyond_the_cell_eV": 0.3, "states": [{"charge": 1, "net_spin_μB": 3, "structure_in_HSE06": "One Tc lies on a 6-fold site of Ga, with 6 O at 1.97 to 2.05 Å.", "relaxation_energy_eV": {"HSE06": 0.85, "DD-r²SCAN": 0.9, "HISS": 0.93, "r²SCAN": 0.78}, "phonon_energy_meV": {"HSE06": 52, "DD-r²SCAN": 54, "HISS": 55, "r²SCAN": 48}, "Huang_Rhys_factor": {"HSE06": 14.0, "DD-r²SCAN": 15.0, "HISS": 15.0, "r²SCAN": 14.0}}, {"charge": 0, "net_spin_μB": 2, "structure_in_HSE06": "One Tc lies on a 6-fold site of Ga, with 6 O at 2.01 to 2.12 Å.", "relaxation_is_a_rough_one_from_an_extended_curve_in": "r²SCAN", "relaxation_energy_eV": {"HSE06": 0.84, "DD-r²SCAN": 0.9, "HISS": 0.93, "r²SCAN": 0.73}, "phonon_energy_meV": {"HSE06": 50, "DD-r²SCAN": 53, "HISS": 54, "r²SCAN": 46}, "Huang_Rhys_factor": {"HSE06": 14.0, "DD-r²SCAN": 15.0, "HISS": 16.0, "r²SCAN": 13.0}}], "electron_capture": {"reaction": "Tc_Ga(+1) + e⁻ → Tc_Ga(0)", "centre": "attractive", "energy_released_eV": {"HSE06": 0.66, "DD-r²SCAN": 1.26, "HISS": 1.36, "r²SCAN": 0.14}, "barrier_rests_on_an_extended_curve_in": "r²SCAN", "barrier_on_the_curves_eV": {"HSE06": 0.01, "DD-r²SCAN": 0.04, "HISS": 0.05}, "Marcus's_barrier_eV": {"HSE06": 0.01, "DD-r²SCAN": 0.04, "HISS": 0.05, "r²SCAN": 0.13}, "emitted_light_eV": {"DD-r²SCAN": 0.36, "HISS": 0.43}, "absorbed_light_that_frees_the_carrier_eV": {"HSE06": 1.51, "DD-r²SCAN": 2.17, "HISS": 2.29, "r²SCAN": 0.92}, "doubts_on_the_cross_section": "An attractive centre often captures much faster through its hydrogen-like states.", "direct_multiphonon_cross_section_at_300_K_cm²": {"HSE06": 1.1e-15, "DD-r²SCAN": 7.6e-16, "HISS": 5.7e-16, "r²SCAN": 1.6e-17}, "its_range_among_the_hybrids_in_decades": 0.3, "in_HSE06": {"coupling_eV_per_u½Å": 0.0097, "coupling_taken_at": "Tc_Ga(0)", "Sommerfeld_factor_at_300_K": 7.7, "coefficient_at_300_K_cm³_per_s": 2.4e-08, "cross_section_cm²": {"150 K": 2.3e-15, "450 K": 6.6e-16}, "its_activation_energy_near_300_K_eV": -0.03}}, "hole_capture": {"reaction": "Tc_Ga(0) + h⁺ → Tc_Ga(+1)", "centre": "neutral", "energy_released_eV": {"HSE06": 3.55, "DD-r²SCAN": 4.28, "HISS": 4.03, "r²SCAN": 2.88}, "barrier_on_the_curves_eV": {"DD-r²SCAN": "over 2.5", "HISS": "over 2.5"}, "Marcus's_barrier_eV": {"HSE06": 2.16, "DD-r²SCAN": "over 2.5", "HISS": "over 2.5", "r²SCAN": 1.49}, "emitted_light_eV": {"HSE06": 2.7, "DD-r²SCAN": 3.38, "HISS": 3.1, "r²SCAN": 2.1}, "its_width_at_0_K_eV": {"HSE06": 0.53, "DD-r²SCAN": 0.55, "HISS": 0.56, "r²SCAN": 0.51}, "absorbed_light_that_frees_the_carrier_eV": {"DD-r²SCAN": 5.18, "HISS": 4.96}, "doubts_on_the_cross_section": "In HSE06 the capture releases over three times its relaxation energy, where one vibration gives far too little, and other routes usually take over.", "direct_multiphonon_cross_section_at_300_K_cm²": {"HSE06": "under 1e-24", "DD-r²SCAN": "under 1e-24", "HISS": "under 1e-24", "r²SCAN": "under 1e-24"}, "in_HSE06": {"coupling_eV_per_u½Å": 0.0081, "coupling_taken_at": "Tc_Ga(+1)", "Sommerfeld_factor_at_300_K": 1.0}}, "agreement_between_methods": {"the_level_lies": {"in the gap's upper half": "HSE06, DD-r²SCAN, HISS and r²SCAN"}, "the_lower_barrier_on_the_curves_is": {"the electron's": "HSE06, DD-r²SCAN, HISS and r²SCAN"}, "the_electron's_capture_is": {"not inverted": "HSE06 and r²SCAN", "inverted": "DD-r²SCAN and HISS"}, "the_hole's_capture_is": {"inverted": "HSE06, DD-r²SCAN, HISS and r²SCAN"}, "range_of_λ_among_the_hybrids_as_percent_of_its_mean": 10}, "atoms_in_HSE06": {"orbital_that_takes_the_carrier": "By Löwdin's projections at x = 0.5 and one k-point, which can make like atoms differ, it has 85% on Tc1 (mostly d), and 0% on the half of the atoms that is furthest from the defect.", "bonds_and_near_distances_that_change_most_Å_from_+1_to_0": ["Ga2–O5 2.128 → 2.050", "O1–Tc1 1.972 → 2.050", "O2–Tc1 1.973 → 2.050", "Ga1–O6 2.126 → 2.050", "O5–Tc1 2.050 → 2.118", "O6–Tc1 2.050 → 2.118"], "columns": "atom | place at x = 0, in Å from the defect's middle | move to x = 1, in Å | moments at x = 0 and 1, in μB | Bader charges likewise", "nearest_atoms": ["Tc1 | 0.00 0.00 0.00 | 0.00 0.00 0.01 | 2.40 1.66 | 2.23 1.78", "O1 | 0.32 1.53 -1.21 | 0.04 0.07 -0.01 | 0.10 0.04 | -1.25 -1.28", "O2 | 0.32 -1.53 -1.21 | 0.03 -0.08 -0.01 | 0.10 0.04 | -1.25 -1.28", "O3 | -1.94 0.00 -0.41 | -0.02 0.00 -0.01 | 0.09 0.08 | -1.27 -1.30", "O4 | 1.92 0.00 0.62 | 0.02 0.00 0.04 | 0.05 0.05 | -1.29 -1.31", "O5 | -0.16 -1.51 1.37 | 0.01 -0.10 0.01 | 0.05 0.01 | -1.30 -1.31", "O6 | -0.16 1.52 1.37 | 0.01 0.10 0.01 | 0.04 0.01 | -1.30 -1.31", "Ga1 | 0.00 3.10 -0.04 | 0.00 -0.02 -0.01 | 0.01 0.00 | 2.05 2.04", "Ga2 | 0.00 -3.10 -0.04 | 0.00 0.02 0.00 | 0.01 0.00 | 2.05 2.04"]}, "curves_in_HSE06": {"columns": "x | Q in u½Å | the cell's energy in eV above its own minimum, of Tc_Ga(+1) | of Tc_Ga(0). Brackets mark a point that the curve leaves out, as one charge's electrons are changing their state there or before it, and a dash one that wasn't obtained.", "points": ["-2.08 | -2.77 | 2.607 | –", "-1.54 | -2.05 | 1.406 | –", "-1.02 | -1.36 | 0.606 | –", "-0.50 | -0.67 | 0.144 | (1.179)", "0.00 | 0.00 | 0.000 | 0.543", "0.25 | 0.33 | 0.035 | 0.305", "0.50 | 0.67 | 0.140 | 0.135", "0.75 | 1.00 | 0.312 | 0.034", "1.00 | 1.33 | 0.551 | 0.000", "1.51 | 2.01 | 1.236 | 0.139", "2.06 | 2.74 | 2.268 | 0.597", "2.62 | 3.50 | 3.628 | 1.397", "3.22 | 4.30 | 5.380 | 2.596"]}, "host_crystal": {"primitive_cell_Å": ["0.0000 3.0398 0.0000", "-1.3888 0.0000 5.6410", "6.1283 -1.5199 0.0022"], "supercell_matrix": [[-2, -2, -1], [-4, 1, 0], [1, -1, -2]], "nearest_image_Å": 12.6, "means_over_directions_in_r²SCAN": {"optical_permittivity": 3.78, "static_permittivity": 11.0, "mean_longitudinal_optical_phonon_meV": 80}, "masses_of_one_band_and_valley_in_HSE06": {"electron": {"density_of_states": 0.27, "harmonic_mean": 0.27}, "hole": {"density_of_states": 3.7, "harmonic_mean": 3.6}}}, "run_times": ["HSE06 relaxation and search for lower electronic states in our DFT code, 3 runs (170 atoms): 34 to 48 s each on one H200.", "HSE06 in our DFT code: both charges' relaxations, the points of both curves, and the searches for lower electronic states (170 atoms): 249 s on one H200.", "HSE06 relaxation of the perfect supercell, and band edges in the primitive cell, in our DFT code (170 atoms): 19 s on one H200.", "HSE06 electron–phonon couplings with the band edges in our DFT code (170 atoms): 204 s on one H200.", "DD-r²SCAN in our DFT code: both charges' relaxations, the points of both curves, and the searches for lower electronic states (170 atoms): 328 s on one H200.", "DD-r²SCAN relaxation of the perfect supercell, and band edges in the primitive cell, in our DFT code (170 atoms): 17 s on one H200.", "HISS in our DFT code: both charges' relaxations, the points of both curves, and the searches for lower electronic states (170 atoms): 341 s on one H200.", "HISS relaxation of the perfect supercell, and band edges in the primitive cell, in our DFT code (170 atoms): 51 s on one H200.", "r²SCAN in our DFT code: both charges' relaxations, the points of both curves, and the searches for lower electronic states (170 atoms): 1,091 s on 32 vCPUs (Intel Xeon).", "r²SCAN relaxation of the perfect supercell, and band edges in the primitive cell, in our DFT code (170 atoms): 20 s on 32 vCPUs (AMD EPYC)."]}